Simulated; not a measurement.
{"formula": "C17H11MnN5S2", "space_group": "C2/c", "property": "relaxed structure and formation energy", "method": {"name": "r²SCAN+rVV10", "program": "dft", "known_error": "On molecular and organic crystals with hydrogen in our tests, none with a Hubbard U, it put 14 formation energies 0.1 eV per atom below their measured enthalpies, and made volumes 5% too small, on average. Its competing phases and elements may have used any of our builds. Put on one zero, their energies agreed within 0.13 meV per atom in nine of ten, but about one magnetic run in fifty ended in another state."}, "notes": ["The hull is built from a list of measured and predicted phases of these elements, in the same method. Most of those were relaxed by a learned potential and then loosely by DFT, which in a few left the potential's cell as it was.", "In our tests the cohesive energies of 22 transition metals missed by 0.4 eV per atom on average, and a compound carries its elements' errors in proportion.", "The formation energy leaves out zero-point energy, which matters with so much hydrogen.", "The cohesive energy is relative to free atoms, and not to free molecules.", "An organic compound can lie far above the hull and still keep, since its bonds change only over high barriers.", "The groups are judged by their atoms' distances, and leave out bonds to metals.", "A label such as C1 counts that element's sites, in the structure's order.", "Our list of phases has no other structure of this formula, so none was compared.", "Without a U, the gap in r²SCAN+rVV10 of a compound with moments on an open d shell can be several times too narrow.", "r²SCAN+rVV10 can choose the wrong magnetic order, or give one to a crystal that really has none."], "caution": "Some of these results are doubtful; see the notes after them.", "values": {"formation_energy_eV_per_atom": -0.013, "energy_above_hull_meV_per_atom": 212, "cohesive_energy_eV_per_atom": 5.3, "band_gap_eV": 1.06, "gap_is_direct": false, "least_direct_gap_eV": 1.35, "density_g_per_cm3": 1.61, "volume_Å3_per_atom": 11.59, "magnetic_order": "ferromagnetic", "kind_of_order_is_decided_in_this_method": false, "net_moment_μB_per_formula_unit": 5.0, "covalent_groups_of_non_metals_per_formula_unit": {"C15H11N3": 1, "CNS": 2}, "dimensions_of_bonding": 0, "is_polar": false, "nearest_neighbours_Å": {"C–H": 1.08, "C–N": 1.18, "C–S": 1.61, "Mn–N": 2.02}, "neighbours": {"Mn": "5 N (2 at 2.02, 1 at 2.17 and 2 at 2.22 Å)", "C1, C3, C7, C8 and C9": "1 H at 1.08 Å and 2 C at 1.39 Å (C–C–C 118 to 120°)", "C2 and C4": "1 N at 1.34 to 1.35 Å and 2 C at 1.39 to 1.47 Å", "C5": "1 H at 1.09 Å, 1 N at 1.33 Å and 1 C at 1.39 Å (N–C–C 123°)", "C6": "1 N at 1.18 Å and 1 S at 1.61 Å (N–C–S 179°)", "N1 and N2": "2 C at 1.33 to 1.35 Å (119 to 121° apart) and 1 Mn at 2.17 to 2.22 Å", "N3": "1 C at 1.18 Å and 1 Mn at 2.02 Å (C–N–Mn 158°)", "H1, H2, H3, H4, H5 and H6": "1 C at 1.08 to 1.09 Å", "S": "1 C at 1.61 Å"}, "lowest_mixture_of_other_formulas": [{"formula": "C", "share_of_atoms": 0.431}, {"formula": "(NH4)2S", "space_group": "Fm-3m", "share_of_atoms": 0.306, "formation_energy_eV_per_atom": -0.377, "structure_is_from": "OQMD"}, {"formula": "C3H6N6", "space_group": "P2_1/c", "share_of_atoms": 0.208, "formation_energy_eV_per_atom": -0.23}, {"formula": "MnS", "space_group": "F-43m", "share_of_atoms": 0.056, "formation_energy_eV_per_atom": -1.103, "structure_is_from": "the Materials Project"}], "energy_above_that_mixture_meV_per_atom": 212}, "structure": {"cell": {"a": 13.15, "b": 9.478, "c": 14.428, "beta": 111.81}, "sites": [["Mn", "4e", 0, 0.1543, 0.25], ["C", "4e", 0, 0.6357, 0.25], ["C", "8f", 0.0462, 0.1442, 0.8363], ["C", "8f", 0.0469, 0.2911, 0.8392], ["C", "8f", 0.0934, 0.0535, 0.9252], ["C", "8f", 0.1213, 0.1758, 0.4836], ["C", "8f", 0.132, 0.3728, 0.1738], ["C", "8f", 0.1454, 0.1064, 0.0212], ["C", "8f", 0.1739, 0.1314, 0.5815], ["C", "8f", 0.1865, 0.0126, 0.1002], ["N", "4e", 0, 0.9257, 0.25], ["N", "8f", 0.0825, 0.0861, 0.4073], ["N", "8f", 0.1028, 0.2874, 0.2182], ["H", "4e", 0, 0.5214, 0.25], ["H", "8f", 0.0823, 0.3478, 0.9091], ["H", "8f", 0.1086, 0.2871, 0.4652], ["H", "8f", 0.1541, 0.219, 0.0343], ["H", "8f", 0.2042, 0.2082, 0.641], ["H", "8f", 0.2269, 0.0517, 0.1758], ["S", "8f", 0.174, 0.4883, 0.1144]], "relaxed_in": "r²SCAN+rVV10", "before_relaxation": {"source": "a measured one from the Crystallography Open Database", "space_group": "C2/c", "cell": {"a": 13.971, "b": 9.555, "c": 14.485, "beta": 111.31}, "sites": [["Mn", "4e", 0, 0.1628, 0.25], ["C", "4e", 0, 0.6485, 0.25], ["C", "8f", 0.045, 0.1352, 0.8352], ["C", "8f", 0.0451, 0.28, 0.8376], ["C", "8f", 0.0915, 0.0457, 0.9239], ["C", "8f", 0.1207, 0.1794, 0.4835], ["C", "8f", 0.1334, 0.372, 0.1747], ["C", "8f", 0.1406, 0.0971, 0.0183], ["C", "8f", 0.17, 0.1354, 0.5784], ["C", "8f", 0.1799, 0.0054, 0.0952], ["N", "4e", 0, 0.9334, 0.25], ["N", "8f", 0.0818, 0.0929, 0.4067], ["N", "8f", 0.099, 0.2955, 0.2162], ["H", "4e", 0, 0.549, 0.25], ["H", "8f", 0.076, 0.327, 0.891], ["H", "8f", 0.1117, 0.276, 0.469], ["H", "8f", 0.151, 0.19, 0.029], ["H", "8f", 0.196, 0.198, 0.633], ["H", "8f", 0.209, 0.037, 0.155], ["S", "8f", 0.1835, 0.4775, 0.1181]]}}, "measured": ["Measured at 298 K: a = 13.971 Å, b = 9.555 Å, c = 14.485 Å and β = 111.31° (Inorganic Chemistry, 2004; COD 4311711). The relaxed volume is 7.3% smaller. In the measured cell, the relaxed fractional coordinates put every atom but H within 0.17 Å of its measured place, and every H within 0.35 Å. A measured place of H is often rough, above all where it was found with X-rays, which hardly see H and put it too near the atom that it is bonded to. One C atom's nearest N in the measured crystal lies at 1.16 Å, and in the relaxed one those two lie 1.18 Å apart. Either the calculation or the measurement may be at fault, since published coordinates are often much less sure than the cell."], "notes_on_the_results": {"notes": ["DFT reaches this structure both by itself and after a learned potential has taken the relaxation's first steps. No distortion of lower symmetry was looked for, except any that an order of spins or orbitals brings, so the crystal may be unstable against one.", "Another state ties with parallel spins, which are shown by convention.", "Its volume ends 7% smaller than in the measured structure from which it began. The calculation leaves out thermal and zero-point expansion.", "The strongest bonds, judged by their lengths, form separate MnC₁₇N₅H₁₁S₂ groups, and the shortest contact between those is C–H at 2.59 Å. Between atoms other than H it is C–S at 3.34 Å.", "The formation energy is relative to antiferromagnetic δ-Mn (lower in r²SCAN+rVV10 than its usual form), graphite, N₂ molecules, H₂ molecules and orthorhombic S₈.", "The MnS in the mixture lies 13 meV per atom below its usual form, which is in space group Fm-3m (COD 9008675).", "The magnetic order is undecided, since the lowest states are too close to rank with confidence. The spins lie 7.8 Å or more apart and hardly couple, so they would be paramagnetic at all but the lowest temperatures.", "The gap depends on the order: in r²SCAN+rVV10 and on the same k-points, another state, with opposed spins and no net moment, has a gap that is 0.14 eV wider.", "The band gap runs from the top of the valence bands at the zone-boundary point k = (0.5, 0.5, 0) in the majority spin to the bottom of the conduction bands at Γ in the other. The least direct gap within one spin lies at Γ. Here k is in the reciprocal axes of the conventional cell."]}, "run_times": {"relaxation_and_ground_state": ["The learned potential PET-OMat, first guess at the structure, which DFT may not use (72 atoms): 82 s on 4 vCPUs (AMD EPYC).", "r²SCAN+rVV10 single point, 14 runs (spin-polarised): from 10 s (72 atoms, 9 k-points, light settings) to 52 s (144 atoms, 8 k-points, light settings) on 16 vCPUs, summing to 7.0 min.", "r²SCAN+rVV10 relaxation, 6 runs (spin-polarised): from 8 s (72 atoms, 9 k-points, 2 steps) to 2.8 min (144 atoms, 24 k-points, 2 steps) on 16 vCPUs, summing to 7.0 min.", "r²SCAN+rVV10 single point with band energies, 2 runs (72 atoms, 48 k-points, spin-polarised): 55 s (bands at 20 k-points) and 68 s (bands at 59 k-points) on 16 vCPUs (Intel Xeon).", "Together these used 4.4 vCPU-hours."]}}